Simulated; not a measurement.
{"formula": "MgZn3Se4", "space_group": "P-43m", "property": "point defect", "of": {"defect": "interstitial H"}, "method": {"name": "r²SCAN supercell at one k-point, searched from several starting structures in PBEsol, corrected for its size, and set against HSE06's band edges, with the energies of the states that are stable or nearly so from a larger supercell of 96 atoms", "program": "VASP 6.6.1, with our DFT code for the band edges and the permittivity, and pydefect 0.10.1 for the correction", "known_error": "Hydrogen's levels were 0.07 eV from measured ones on average in eight semiconductors; formation energies were 0.5 eV off for Schottky and Frenkel pairs, nearly all in halides, and a like calculation of neutral oxygen vacancies was 0.8 eV off; those tests had no larger supercell."}, "notes": ["H₂ is taken as no richer than at 1000 K and 1 bar, and all else is at 0 K.", "Only its likeliest places were calculated, so a lower one may have been missed. Only the nearest neighbours are listed, so longer bonds may be left out. HSE06 often makes so wide a gap too narrow, by a few tenths of an eV or, in the widest, by over 2 eV, so levels may lie further from one edge or both than is given, and one just inside the true gap may be missed. The edges' error also passes into the formation energies of charged states, and of those with a shallow or localised carrier.", "The remaining notes are on the crystal's structure and ground state.", "The gap in r²SCAN is typically 20 to 30% too narrow, by our tests."], "caution": "Some of these results are doubtful; see the notes after them.", "structure": {"cell": {"a": 5.738}, "sites": [["Mg", "1a", 0, 0, 0], ["Zn", "3c", 0, 0.5, 0.5], ["Se", "4e", 0.2562, 0.2562, 0.2562]], "relaxed_in": "r²SCAN", "starting_structure": "an ordered model of a disordered alloy, made by putting other elements into a structure from the Materials Project or the Crystallography Open Database and relaxing it with the learned potential PET-OMat"}, "values": {"host_band_gap_eV": 2.63, "stable_charges": [1, -1], "transition_levels": [{"charges": "+1/-1", "above_valence_band_eV": 1.73, "below_conduction_band_eV": 0.9}], "formation_energy_with_fermi_level_at_valence_band_top_eV": {"+1": 0.57, "-1": 4.03}, "formation_energy_with_fermi_level_in_mid_gap_eV": 1.89, "growth_for_these_energies": {"favours_the_defect": "most", "chemical_potentials_from_elements_at_0_K_eV": {"H": -0.71}, "in_equilibrium_with": ["H₂ gas at 1000 K and 1 bar"]}}, "ground_state": {"method": "r²SCAN", "program": "our DFT code", "energy_above_hull_meV_per_atom": 14, "magnetic_order": "none"}, "notes_on_the_results": {"notes": ["Charges from +1 to −1 were calculated, in a supercell of 48 atoms whose images lie 9.9 Å apart. There, at one mean-value k-point, away from Γ, VASP relaxed 13 defect structures with PBEsol, and then, with r²SCAN, the best at each charge that the defect held. A relaxation stops, often at its first step in the second functional, once it is predicted to gain under 4 meV more in the first or 8 meV in the second, and that gain is counted. One that runs out of steps may have up to 50 meV left. The size correction (after Kumagai and Oba) uses a static permittivity of 8.8.", "Aligned by the mean electrostatic potential, HSE06's valence-band top lies 0.34 eV below r²SCAN's, and its conduction-band bottom 0.17 eV above r²SCAN's, whose gap is 2.12 eV with the supercell's settings. Unless it is said below, a deep level stays put while those edges move, so its depth changes by that edge's shift.", "With r²SCAN, VASP also relaxed the states that are stable or nearly so in a larger supercell, of 96 atoms whose images lie 14.1 Å apart, and corrected them likewise. That changed their energies by −0.02 eV at +1, −0.02 eV at 0, −0.07 eV at 0 with the electron trapped and −0.01 eV at −1. The results include those changes, while the structures, the relaxation that follows a capture and any other state's energy are the first cell's. Counting from the valence-band top, the first cell alone gave (+1/−1) at 1.72 eV.", "The level (+1/−1) takes more than one electron at once (negative U), and there the charge 0 lies 0.26 eV higher with its electron self-trapped (and its self-interaction taken out).", "At a charge of +1, it has 1 Se at 1.48 Å, and one Zn atom has moved 0.7 Å away from it. At a charge of −1, it has 1 Zn at 1.63 Å and 1 Mg at 1.94 Å, and one Zn atom has moved 0.9 Å towards it.", "The following capture's numbers are only for information, and aren't settled, since one of its two states is never stable. At a charge of 0 the defect can capture a hole from the valence-band top, which frees 1.99 eV. The atoms then move, by 4.0 amu^½ Å in mass-weighted distance, and give 0.98 eV to phonons, so the emission peaks at 1.01 eV. Of that relaxation, 0.10 eV is the correction for the cell's size, mostly for the ions' polarisation beyond it. The motion and its forces are only those within the cell. By the forces that set off that motion, the phonons' mean energy is 135 meV, and so the Huang–Rhys factor is 7.3. That makes the band 0.86 eV wide at half its height in the cold, and 0.86 eV at 300 K. The two states' parabolas cross 0.26 eV up, which is the classical barrier to capture without light. Any error in HSE06's gap passes into these energies. This capture is at the level (+1/0), 1.99 eV above the valence-band top and 0.65 eV below the conduction-band bottom. That isn't among the levels above, since the state at a charge of 0 misses being stable by 0.26 eV where it comes nearest. In that state the electron traps itself. 37% of its orbital is on one Se, with 20% on one Zn and 13% on one H nearby. The Se's bond to H, of 1.48 Å, lengthens by 0.33 Å, its 2 bonds to Zn, of 2.53 Å, shorten by 0.09 Å, and its bond to Mg, of 2.61 Å, shortens by 0.09 Å. The Se moves 0.24 Å relative to those neighbours.", "With the Fermi level at the valence-band top, the formation energy is 2.56 eV at a charge of 0. By these runs that charge is never stable.", "Another form of this crystal is 2 meV per atom lower, so this one may be unstable to a distortion that this supercell can't hold."]}, "run_times": {"this_property": ["Our DFT code, r²SCAN single point (8 atoms, 54 k-points): 3 s on 4 vCPUs (AMD EPYC 9R45).", "Our DFT code, HSE06 single point (8 atoms, 54 k-points): 18 s on 16 vCPUs (AMD EPYC).", "Our DFT code, r²SCAN single point with band energies (8 atoms, 5×5×5 k-mesh, bands at 4 k-points): 8 s on 4 vCPUs (AMD EPYC).", "Our DFT code, r²SCAN DFPT Γ-point phonons, permittivity and Born charges with their ground state (8 atoms, 5×5×5 k-mesh, further k-points of its own for the field's response): 76 s on 4 vCPUs (Intel Xeon 6975P-C).", "pydefect, finite-size charge corrections, 20 runs: 1 to 4 s each on 4 vCPUs, summing to 43 s.", "Its runs, timed or not, include those on the perfect crystal, and any on an element, but not those behind its hull of competing phases."]}}